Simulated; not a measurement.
{"formula": "RbGdMgTe3", "space_group": "Cmcm", "property": "Mössbauer parameters", "of": {"nucleus": "155Gd"}, "method": {"name": "r²SCAN+rVV10", "program": "dft", "known_error": "In our tests its isomer shifts missed 17 measured ones by 0.02 mm/s on average, of a range of 0.7."}, "notes": ["The parameters are for atoms at rest. Velocities are for the γ ray of 86.5 keV. The coupling is eQVzz, for the ground level's tabulated quadrupole moment Q of +1270 mb (Stone, IAEA, INDC(NDS)-0833, 2021).", "The isomer shift is against a source in SmPd₃, from the density at the nucleus by a straight line that is fitted to the measured shifts of 17 sites. Thirteen of those sites are in closely related silicides, and none is in an oxide. In our tests on three metals, Vzz was 0.4 to 1.6 times the measured one.", "Spin–orbit coupling is left out, which can move the gradients at and beside Gd and Te. In our tests it moved some heavy elements' by next to nothing, and Bi's in Bi₂Se₃ by over half.", "The gradients are those of the magnetic state, whose order, uneven filling of the orbitals or slight distortion can give a site a gradient or an asymmetry that the structure's symmetry forbids.", "The remaining notes are on the crystal's structure and ground state.", "The gap in r²SCAN+rVV10 is typically 20 to 30% too narrow, by our tests.", "With spin–orbit coupling a gap in r²SCAN+rVV10 is usually too narrow, so it needn't be nearer the real one than the gap without.", "r²SCAN+rVV10 can choose the wrong magnetic order, or give one to a crystal that really has none."], "caution": "The crystal's structure or ground state is in some doubt; see the notes after the results.", "values": {"sites": {"Gd": {"isomer_shift_mm_per_s": 0.54, "quadrupole_coupling_mm_per_s": 3.05, "Vzz_1e21_V_per_m2": 6.94, "asymmetry": 0.15, "Vzz_axis": "towards a neighbouring Te"}}}, "structure": {"cell": {"a": 4.521, "b": 15.958, "c": 11.864}, "sites": [["Rb", "4c", 0, 0.2528, 0.25], ["Gd", "4a", 0, 0, 0], ["Mg", "4c", 0, 0.5374, 0.25], ["Te", "4c", 0, 0.9329, 0.25], ["Te", "8f", 0, 0.3706, 0.5542]], "relaxed_in": "r²SCAN+rVV10", "starting_structure": "a calculated one, made by putting other elements into a structure from the Materials Project or the Crystallography Open Database and relaxing it with the learned potential PET-OMat"}, "ground_state": {"method": "r²SCAN+rVV10", "program": "dft", "energy_above_hull_meV_per_atom": 9, "magnetic_order": "antiferromagnetic"}, "notes_on_the_results": {"notes": ["No hyperfine field is given, since in our tests at Eu and Gd its contact part was 3 to 8 times the whole measured field.", "The remaining notes are on the crystal's structure and ground state.", "The ground state's band edges weren't searched for again with spin–orbit coupling, so its gap with that may be too wide."]}, "run_times": {"this_property": ["r²SCAN+rVV10 single point with electric field gradients (24 atoms, 48 k-points, spin-polarised): 2.6 min on 16 vCPUs (Intel Xeon)."]}}